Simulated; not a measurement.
{"formula": "Co2SnGe", "space_group": "P2_1/c", "property": "optical response and colour of a metal", "method": {"name": "r²SCAN", "program": "dft", "known_error": "In our tests on 21 metals, its reflectance near 633 nm missed the measured one by 4 percentage points in the median, but by 19 to 28 in copper, TiN and AuAl₂, and in an earlier test by 38 in VN."}, "notes": ["The spectrum is that of independent particles, without local fields or spin–orbit coupling. The free electrons' damping isn't calculated, but taken as 0.1 eV. The transitions between bands are smeared by 0.1 eV, and their lifetimes, which would smooth peaks and dips, are left out.", "A reflectance is a flat surface's at normal incidence, and the colour is that of its mirror reflection in daylight. They and ε are means over polarisations. The film is free-standing and has that mean ε, and the sunlight is AM1.5G. The sphere is far smaller than the wavelength, and a value for a range is a mean over photon energy. The dip is the lowest clear local minimum from 390 to 750 nm, and its place is only rough.", "The lowest plasmon is taken as the first energy at which ε₁ rises through zero with an ε₂ under 2, or under 5 if that zero is sharp. The strongest peak of energy loss can lie far higher. Over 8 eV ε₁ often grazes zero, so the plasmon can be many eV wide, and another zero could have counted. Its energy hasn't been tested against measurement.", "The remaining notes are on the crystal's structure and ground state.", "r²SCAN puts the magnetic metals Cr, Fe and Co too low in energy beside many of their compounds, so one that has been made can seem unstable, most of all where that element is among its competing phases. r²SCAN puts grey tin, the reference for Sn, about 0.1 eV per atom too far below white tin, the metal (against the real difference in Mehl et al., arXiv:2010.07168). So a metal's formation energy can be about 0.1 eV too high for each Sn atom, as our fit to measured intermetallics also finds, with a wide scatter. That changes its energy above the hull only where elemental Sn is a competing phase."], "values": {"unscreened_plasma_energy_of_free_electrons_eV": 3.07, "least_unscreened_plasma_energy_over_polarisations_eV": 2.15, "polarisation_of_plasmon_and_onset": "in the direction in which the crystal conducts best", "lowest_plasmon_eV": 17.89, "interband_onset_eV": null, "reflectance_percent": {"450 nm": 43, "550 nm": 44, "633 nm": 47, "650 nm": 48}, "permittivity_at_633_nm": {"ε1": 3.6, "ε2": 16}, "dip_in_reflectance": {"wavelength_nm": 490, "reflectance_percent": 41}, "interband_ε2": {"0.5 eV": 37, "0.75 eV": 30, "1 eV": 26, "1.25 eV": 25, "1.5 eV": 22, "2 eV": 15, "3 eV": 14, "5 eV": 14}, "colour_CIELAB": {"L*": 72, "a*": 3, "b*": 2, "C*": 3}, "sunlight_absorbed_by_an_opaque_piece_percent": 49, "daylight_through_a_10_nm_film_percent": 31, "width_of_hyperbolic_range_eV": 0.0, "absorption_of_a_small_sphere_in_water_um2_per_um3": {"400 to 700 nm": 13, "700 to 1350 nm": 5.2}, "mean_interband_ε2_from_800_to_2500_nm": 27}, "structure": {"cell": {"a": 6.924, "b": 6.291, "c": 5.351, "beta": 90.16}, "sites": [["Co", "4e", 0.0904, 0.2119, 0.0047], ["Co", "4e", 0.3279, 0.7242, 0.4915], ["Sn", "4e", 0.3805, 0.0979, 0.278], ["Ge", "4e", 0.1183, 0.5525, 0.2041]], "relaxed_in": "r²SCAN", "starting_structure": "a calculated one from the Alexandria database"}, "ground_state": {"method": "r²SCAN", "program": "dft", "energy_above_hull_meV_per_atom": 98, "magnetic_order": "none"}, "notes_on_the_results": {"notes": ["The free electrons' plasma energy is 3.07 eV (4.0 at 3° from a, 2.7 along b and 2.2 nearly perpendicular to the ab plane). The plasmon is given for light polarised in the direction in which the crystal conducts best. That polarisation's ε₁ first rises through zero at 1.25 eV, but with an ε₂ of 19 that is too damped to count as a plasmon. The lowest zero that is sharp, or has little loss, is the plasmon at 17.89 eV.", "Up to 8 eV, the mean ε₂ of the transitions between bands has a local peak of 18 at 4.2 eV. For light polarised in the direction in which the crystal conducts best, the ε₂ of the transitions between bands is already over 1 at 0.3 eV, the lowest energy that is looked at, so no onset is given. A clear window, in which it stays under 1 just above the plasmon, is looked for only where the plasmon lies under 5 eV.", "At 633 nm, depending on the polarisation, the reflectance runs from 42 to 51%, a contrast of 9 points.", "The absorption of a small sphere of it in water has no strong, clear peak between 0.5 and 5 eV, but rises to 38 μm² per μm³ by 5 eV. The sphere's plasmon needs ε₁ near −3.5 and a small ε₂.", "From 0.57 eV to 1.25 eV, ε₁ is negative for one polarisation and positive for another, and that is the widest of several such stretches. But to count as hyperbolic it has to be larger in size than ε₂ in both, and no such range is 0.05 eV wide. Within that stretch it comes nearest at 0.71 eV, where ε is −15 + 34i nearly perpendicular to the bc plane and 7.3 + 17i at 4° from c."]}, "run_times": {"this_property": ["r²SCAN single point with independent-particle optics (16 atoms, 256 k-points, 238 bands, k·p interpolation between the k-points): 1.7 min on 16 vCPUs (AMD EPYC)."]}}